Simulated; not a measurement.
{"defect": "a vacancy of Ge", "place": "5.1 Å into the Ge from interface 1, Ge(001) under GeO₂", "stack": "GeO₂ on Ge(001)", "series": ["the Ge vacancy in a stack of GeO₂ on Ge(001), by its depth at interface 1, Ge(001) under GeO₂"], "model": "The clean cell has 193 atoms and is 11.4 × 11.4 Å in the plane. It repeats 18 Å of Ge and 11 Å of amorphous GeO₂, with no vacuum. In the plane the Ge has r²SCAN's lattice constant (a = 5.677 Å). The film is one small, fully bonded network of about 3.6 g/cm³, which stands in for the glass. The channel's atoms with one, two and three bonds to O number 4, 4 and 0 at interface 1, and 1, 4 and 3 at interface 2. The cell is one of 48 networks that were annealed by switching bonds under a model of springs, with six H atoms on chosen sorts of site. The learned potential PET-MAD relaxed the lowest, and r²SCAN chose among eight for a low energy, a clean gap, a small field in the channel and a usual density. The cell was aged until 47 anneals and pushes with PET-MAD proposed nothing that r²SCAN put 0.01 eV lower. r²SCAN then relaxed its atoms and its period. A real interface has many local structures, and this is only one.", "method": "Plane-wave PAW DFT in our DFT code, with waves that fade out about a cutoff of 510 eV and end at 561, the one k-point (¼, ¼, ¼) and 0.01 eV of Gaussian smearing. The meta-GGA r²SCAN and the screened hybrid HSE06 each relaxed all the atoms, at a fixed lattice. The learned potential PET-MAD, which knows no charge, relaxed 62 starts near this site and proposed 18 forms. Rough neutral single points, and then the relaxed states' orbitals, suggested which charges could be stable with the Fermi level between about -0.2 and 1.1 eV on HSE06's scale below. No charge past ±4 was tried, nor past ±2 in a cell that differs from the clean one only by an O atom or an added H. r²SCAN relaxed the likeliest forms, and some that were built by rule, with the charge +2, +1, 0, −1, −2, −3 or −4. In each charge that it held, it also relaxed any new form among the lowest two that another learned potential found from those forms and 32 or more distortions. That search had two rounds, whose starts and forms are counted together, repeats included. The second had more and other distortions, and handed up to twice as many forms to r²SCAN. HSE06 relaxed the lowest of them and further starts, with the charge +2, +1, 0, −1, −2, −3 or −4. Each charge's lowest state was then solved again, in every functional, with a free spin and a search for lower electronic states. A charge counts only if it stays at the defect. Its periodic images are removed by this study's own solution of Komsa and Pasquarello's model, with a Gaussian charge and a fitted dipole between layers of calculated permittivity, lined up at the far atoms. As a check, HSE06 relaxed each state again in a cell of twice the area, without that search. A layer's band edges are calculated apart, in the same functional on a k-mesh, and lined up by the potential at its inner atoms. They are the bulk material's, and lack a thin layer's confinement, though a monolayer's are those of the lone sheet. A crystal's have r²SCAN's shift from spin–orbit coupling, which nothing else has, and a glass's lie in the tails of its bands. No energy has vibrations or temperature.", "known_errors": "Against 10 measured levels of dangling bonds at Si and SiC under SiO₂, HSE06 was 0.58 eV off on average (28% of the gap). That failed our check, as it did no better between like cases than predicting no change. On Si its +1/0 levels were on average 0.31 eV too low (28%), and its 0/−1 levels 0.13 eV too high (12%). On SiC those of a C adatom over a second-layer C, which may not be the measured centre, were 2.01 eV too high (62%). Against 46 measured levels of main-group defects in bulk crystals, placed in the middle of such stacks' channels, HSE06 gave a value for 43, and was 0.13 eV off on average (7% of the gap). That missed our marks, but beat predicting no change between like cases. Against 24 measured levels of transition metals placed likewise, HSE06 was 0.18 eV off on average (13% of the gap). That passed our check. Against 9 measured levels in insulators, which are less surely assigned, HSE06 gave a value for 7, and was 0.54 eV off on average (8% of the insulator's calculated gap), mostly too low. That missed our marks, but beat predicting no change between like cases. Against 36 measured valence offsets at insulators, HSE06 was 0.73 eV off on average (36% of their size), mostly too low. That missed our marks, but beat predicting no change between like cases. HSE06's isotropic hyperfine couplings were a median of 22% from 9 measured ones. That missed our marks, but beat predicting no change between like cases. This stack's HSE06 barrier for holes from Ge into amorphous GeO₂, as a mean over its interfaces, is 0.64 eV (16%) under the median of 3 laboratories' measurements, which span 0.9 eV. A 4×4 k-mesh moved r²SCAN's formation energies of seven defects by up to 0.03 eV (about 1%) in a stack on Si that is 12 Å wide, and a Si vacancy's by 0.18 eV (about 5%) in one of 11 Å. The search for forms had one round unless the method says two, and it can miss a lower one, above all in a glass. After one round, a harder search put some charge over 0.1 eV lower in r²SCAN in 18 of 70 random defects, by 0.55 eV on average (19% of those formation energies) and up to 1.3. After two, a third round did so in 8 of 50 others, by 0.47 eV on average (23% of those formation energies) and up to 1.0. A state with fewer than two unpaired electrons had our DFT code's light search for lower electronic states, and its standard one lowered none of 180 such states. In 139 defects, VASP's r²SCAN levels on the same structures differed by 0.02 eV on average (0.8% of the first layer's HSE06 gap).", "notes": ["In r²SCAN charge −4 lies 0.14 eV lower, by its relaxation alone, once the defect has moved to a site nearby, which isn't counted here.", "A cell of twice the area moves HSE06's energy of charge +1 by +0.26 eV, 0 by +0.24 eV, −1 by +0.22 eV, −2 by +0.33 eV and −3 by +0.22 eV, so the values aren't converged to better than that.", "At a level outside the gap of Ge, one of the two charges would in time give its carrier to those bands. It stays at the defect here, since this thin cell's gap is wider or its own atoms hold it."], "conventions": "Edges, levels and orbitals count from each functional's own valence edge of Ge, where that layer comes nearest to the defect. A formation energy has the Fermi level there, and exchanges atoms with Ge. A solid element has its r²SCAN structure, a dense k-mesh, and no spin unless it's Cr, Mn, Fe, Co or Ni. Atoms keep their numbers in the clean stack. The near atoms' places count from the defect's centre, with z across the layers. Each is at its periodic image nearest that, so a bond may cross the cell's edge. An IAO charge is an atom's charge in our DFT code's intrinsic atomic orbitals. A distortion includes any shift of whole layers against each other, which so small a cell can exaggerate.", "the_site_in_the_clean_stack_in_HSE06": {"atoms": [{"atom": "Ge67", "bonds_angstrom": ["Ge 2.438", "Ge 2.441", "Ge 2.445", "Ge 2.451"], "bond_angles_degrees": [106.0, 108.8, 109.7, 109.9, 109.9, 112.4], "iao_charge": 0.0}], "distances_between_its_neighbours_angstrom": [3.9, 3.98, 3.99, 4.0, 4.0, 4.07]}, "band_edges_eV": {"HSE06": {"Ge": {"valence": 0.0, "conduction": 0.67}, "amorphous GeO₂": {"valence": -3.53, "conduction": 1.65}}, "HISS": {"Ge": {"valence": 0.0, "conduction": 0.93}, "amorphous GeO₂": {"valence": -4.03, "conduction": 2.25}}, "TASK": {"Ge": {"valence": 0.0, "conduction": 0.73}, "amorphous GeO₂": {"valence": -3.11, "conduction": 2.12}}, "r²SCAN": {"Ge": {"valence": 0.0, "conduction": 0.26}, "amorphous GeO₂": {"valence": -2.86, "conduction": 1.08}}, "G₀W₀ from HSE06, in the bulk crystal, on HSE06's scale, with no like correction to the defect's levels": {"known_error": "G₀W₀'s edges aren't shown to be better than the hybrids'.", "Ge": {"valence": -0.51, "conduction": 0.27}}}, "lowest held charges as the Fermi level rises through the gap of Ge": {"HSE06": ["0", "−1", "−2"], "HISS": ["0", "−1", "−2"], "TASK": ["0", "−1", "−2"], "r²SCAN": ["−1", "−2"]}, "charge_transition_levels": [{"charges": "+1/0", "eV": {"HSE06": -0.39, "HISS": -0.18, "TASK": -0.47}, "against Ge": {"under the valence edge": ["HSE06", "HISS", "TASK"]}, "in_HSE06": {"both_charges_can_be_the_lowest": true, "from the edges of Ge, eV": {"over_valence": -0.39, "under_conduction": 1.05}, "from the edges of amorphous GeO₂, eV": {"over_valence": 3.15, "under_conduction": 2.04}, "at the fixed atoms of charge +1": {"vertical_level_eV": -0.21, "relaxation_energy_eV": 0.18}, "eV in a cell of twice the area": -0.41}}, {"charges": "0/−1", "eV": {"HSE06": 0.15, "HISS": 0.38, "TASK": 0.1, "r²SCAN": -0.05}, "against Ge": {"in the gap": ["HSE06", "HISS", "TASK"], "under the valence edge": ["r²SCAN"]}, "in_HSE06": {"both_charges_can_be_the_lowest": true, "mass_weighted_distortion_angstrom_root_u": 5.1, "from the edges of Ge, eV": {"over_valence": 0.15, "under_conduction": 0.52}, "from the edges of amorphous GeO₂, eV": {"over_valence": 3.68, "under_conduction": 1.5}, "at the fixed atoms of charge 0": {"vertical_level_eV": 0.27, "relaxation_energy_eV": 0.12}, "at the fixed atoms of charge −1": {"vertical_level_eV": 0.0, "relaxation_energy_eV": 0.15}, "eV in a cell of twice the area": 0.13}}, {"charges": "−1/−2", "eV": {"HSE06": 0.23, "HISS": 0.47, "TASK": 0.24, "r²SCAN": 0.07}, "against Ge": {"in the gap": ["HSE06", "HISS", "TASK", "r²SCAN"]}, "in_HSE06": {"both_charges_can_be_the_lowest": true, "mass_weighted_distortion_angstrom_root_u": 4.3, "from the edges of Ge, eV": {"over_valence": 0.23, "under_conduction": 0.43}, "from the edges of amorphous GeO₂, eV": {"over_valence": 3.76, "under_conduction": 1.42}, "at the fixed atoms of charge −1": {"vertical_level_eV": 0.41, "relaxation_energy_eV": 0.18}, "at the fixed atoms of charge −2": {"vertical_level_eV": 0.09, "relaxation_energy_eV": 0.14}, "eV in a cell of twice the area": 0.35}}, {"charges": "−2/−3", "eV": {"HSE06": 0.79, "HISS": 0.98, "TASK": 0.75, "r²SCAN": 0.59}, "against Ge": {"over the conduction edge": ["HSE06", "HISS", "TASK", "r²SCAN"]}, "in_HSE06": {"both_charges_can_be_the_lowest": true, "mass_weighted_distortion_angstrom_root_u": 3.3, "from the edges of Ge, eV": {"over_valence": 0.79, "under_conduction": -0.13}, "from the edges of amorphous GeO₂, eV": {"over_valence": 4.32, "under_conduction": 0.86}, "at the fixed atoms of charge −2": {"vertical_level_eV": 0.93, "relaxation_energy_eV": 0.14}, "at the fixed atoms of charge −3": {"vertical_level_eV": 0.69, "relaxation_energy_eV": 0.1}, "eV in a cell of twice the area": 0.68}}, {"charges": "−3/−4", "eV": {"HSE06": 1.0, "HISS": 1.26, "TASK": 1.01, "r²SCAN": 0.76}, "against Ge": {"over the conduction edge": ["HSE06", "HISS", "TASK", "r²SCAN"]}, "in_HSE06": {"both_charges_can_be_the_lowest": true, "from the edges of Ge, eV": {"over_valence": 1.0, "under_conduction": -0.34}, "from the edges of amorphous GeO₂, eV": {"over_valence": 4.54, "under_conduction": 0.65}, "at the fixed atoms of charge −3": {"vertical_level_eV": 1.15, "relaxation_energy_eV": 0.15}, "at the fixed atoms of charge −4": {"vertical_level_eV": 0.91, "relaxation_energy_eV": 0.09}, "eV in a cell of twice the area": 0.8}}], "U = E(q+1) + E(q−1) − 2E(q), in eV, by q": {"0": {"HSE06": 0.54, "HISS": 0.56, "TASK": 0.58}, "−1": {"HSE06": 0.08, "HISS": 0.09, "TASK": 0.14, "r²SCAN": 0.12}, "−2": {"HSE06": 0.56, "HISS": 0.51, "TASK": 0.51, "r²SCAN": 0.52}, "−3": {"HSE06": 0.21, "HISS": 0.29, "TASK": 0.25, "r²SCAN": 0.17}}, "charge_states": [{"charge": "+1", "formation_energy_eV": {"HSE06": 3.2, "HISS": 3.65}, "in_HSE06": {"net_spin_moment_mu_B": 1, "atoms": [{"atom": "Ge75", "bonds_angstrom": {"Ge88": 2.522, "Ge83": 2.547, "Ge72": 2.559}, "bond_angles_degrees": [96.8, 98.6, 107.3], "iao_charge": -0.01, "iao_charge_in_the_clean_stack": -0.03}, {"atom": "Ge76", "bonds_angstrom": {"Ge81": 2.435, "Ge84": 2.462, "Ge66": 2.483}, "bond_angles_degrees": [104.3, 104.8, 110.7], "iao_charge": 0.01, "iao_charge_in_the_clean_stack": -0.01}, {"atom": "Ge60", "bonds_angstrom": {"Ge68": 2.482, "Ge51": 2.518, "Ge52": 2.592}, "bond_angles_degrees": [100.1, 101.8, 107.6], "iao_charge": 0.0, "iao_charge_in_the_clean_stack": 0.0}, {"atom": "Ge59", "bonds_angstrom": {"Ge70": 2.447, "Ge49": 2.469, "Ge56": 2.486}, "bond_angles_degrees": [107.0, 107.1, 107.6], "iao_charge": -0.03, "iao_charge_in_the_clean_stack": 0.0}], "distances_across_the_defect_angstrom": {"Ge75–Ge60": 3.05, "Ge75–Ge76": 3.58, "Ge76–Ge60": 3.63, "Ge75–Ge59": 3.66, "Ge60–Ge59": 3.75, "Ge76–Ge59": 3.77}, "largest_move_of_a_host_atom_angstrom": {"within 5 Å": 0.5, "beyond": 0.49}, "hirshfeld_spins": {"Ge59": 0.36, "Ge60": 0.08}, "hyperfine_couplings_MHz": [{"atom": "Ge59", "isotope": "Ge-73", "isotropic": -138.4, "principal_values": [-174.4, -120.7, -120.3]}, {"atom": "Ge60", "isotope": "Ge-73", "isotropic": -60.3, "principal_values": [-66.8, -57.8, -56.5]}, {"atom": "Ge62", "isotope": "Ge-73", "isotropic": -15.7, "principal_values": [-19.2, -14.3, -13.5]}, {"atom": "Ge76", "isotope": "Ge-73", "isotropic": 5.7, "principal_values": [3.9, 4.2, 9.1]}], "localised_orbitals": [{"eV": -0.79, "spin": "up", "filling": 1.0, "share_on_the_near_atoms": 0.41, "largest_shares": {"Ge59": 0.17, "Ge60": 0.04, "Ge62": 0.03, "Ge70": 0.03}}, {"eV": -0.21, "spin": "down", "filling": 0.0, "share_on_the_near_atoms": 0.53, "largest_shares": {"Ge59": 0.14, "Ge60": 0.11, "Ge76": 0.05, "Ge68": 0.04}}, {"eV": 0.0, "spin": "up", "filling": 0.0, "share_on_the_near_atoms": 0.59, "largest_shares": {"Ge76": 0.13, "Ge60": 0.12, "Ge75": 0.06, "Ge59": 0.04}}, {"eV": 0.17, "spin": "down", "filling": 0.0, "share_on_the_near_atoms": 0.61, "largest_shares": {"Ge59": 0.18, "Ge76": 0.1, "Ge60": 0.05, "Ge56": 0.04}}], "included_correction_for_periodic_images_eV": 0.02, "near_atoms_angstrom": {"Ge75": [-1.01, 1.33, 1.14], "Ge60": [1.13, 1.36, -1.04], "Ge59": [-1.39, -1.4, -1.26], "Ge76": [1.34, -1.37, 1.35], "Ge88": [-2.54, -0.03, 2.61], "Ge52": [2.67, -0.01, -2.6], "Ge51": [-0.06, 2.79, -2.74], "Ge72": [-2.77, 2.8, 0.0], "Ge84": [2.64, 0.0, 2.92], "Ge68": [2.76, 2.81, 0.15], "Ge49": [-0.03, -2.86, -2.71], "Ge56": [-2.86, -0.04, -2.73], "Ge81": [0.06, -2.89, 2.76], "Ge66": [2.84, -2.86, 0.04], "Ge70": [-2.84, -2.86, 0.06], "Ge83": [0.04, 2.71, 3.0], "Ge44": [1.38, -1.44, -4.12]}}, "change of HSE06's formation energy in a cell of twice the area, eV": 0.26}, {"charge": "0", "formation_energy_eV": {"HSE06": 2.81, "HISS": 3.47, "r²SCAN": 2.62}, "in_HSE06": {"net_spin_moment_mu_B": 0, "atoms": [{"atom": "Ge75", "bonds_angstrom": {"Ge88": 2.529, "Ge83": 2.54, "Ge72": 2.551}, "bond_angles_degrees": [97.0, 98.4, 107.6], "iao_charge": 0.02, "iao_charge_in_the_clean_stack": -0.03}, {"atom": "Ge76", "bonds_angstrom": {"Ge81": 2.441, "Ge66": 2.492, "Ge84": 2.515}, "bond_angles_degrees": [101.5, 103.9, 106.2], "iao_charge": 0.02, "iao_charge_in_the_clean_stack": -0.01}, {"atom": "Ge60", "bonds_angstrom": {"Ge68": 2.466, "Ge51": 2.51, "Ge52": 2.609}, "bond_angles_degrees": [98.6, 100.8, 106.8], "iao_charge": -0.03, "iao_charge_in_the_clean_stack": 0.0}, {"atom": "Ge59", "bonds_angstrom": {"Ge70": 2.46, "Ge49": 2.497, "Ge56": 2.57}, "bond_angles_degrees": [99.2, 99.3, 101.3], "iao_charge": -0.12, "iao_charge_in_the_clean_stack": 0.0}], "distances_across_the_defect_angstrom": {"Ge75–Ge60": 2.99, "Ge76–Ge59": 3.28, "Ge75–Ge59": 3.45, "Ge75–Ge76": 3.53, "Ge76–Ge60": 3.57, "Ge60–Ge59": 3.57}, "largest_move_of_a_host_atom_angstrom": {"within 5 Å": 0.52, "beyond": 0.52}, "localised_orbitals": [{"eV": 0.27, "spin": "both", "filling": 0.0, "share_on_the_near_atoms": 0.58, "largest_shares": {"Ge76": 0.14, "Ge59": 0.08, "Ge60": 0.07, "Ge56": 0.04}}, {"eV": 0.44, "spin": "both", "filling": 0.0, "share_on_the_near_atoms": 0.53, "largest_shares": {"Ge75": 0.13, "Ge76": 0.07, "Ge60": 0.07, "Ge52": 0.06}}], "included_correction_for_periodic_images_eV": 0.0, "near_atoms_angstrom": {"Ge75": [-1.0, 1.37, 1.13], "Ge60": [1.12, 1.4, -0.99], "Ge59": [-1.19, -1.33, -1.02], "Ge76": [1.2, -1.4, 1.22], "Ge88": [-2.53, -0.02, 2.57], "Ge52": [2.66, 0.0, -2.57], "Ge56": [-2.75, -0.07, -2.62], "Ge84": [2.56, -0.02, 2.83], "Ge49": [-0.07, -2.85, -2.66], "Ge51": [-0.02, 2.81, -2.73], "Ge72": [-2.76, 2.82, 0.0], "Ge68": [2.78, 2.84, 0.12], "Ge81": [0.03, -2.91, 2.74], "Ge70": [-2.81, -2.85, 0.02], "Ge66": [2.82, -2.87, 0.03], "Ge83": [0.04, 2.74, 3.0], "Ge44": [1.37, -1.45, -4.08]}}, "change of HSE06's formation energy in a cell of twice the area, eV": 0.24, "higher_forms_without_the_electronic_search": {"r²SCAN": [{"eV_higher": 0.63, "net_spin_moment_mu_B": 0, "new_bonds_angstrom": {"Ge76–O170": 2.05}}]}}, {"charge": "−1", "formation_energy_eV": {"HSE06": 2.96, "HISS": 3.84, "r²SCAN": 2.57}, "in_HSE06": {"net_spin_moment_mu_B": 1, "atoms": [{"atom": "Ge75", "bonds_angstrom": {"Ge88": 2.499, "Ge83": 2.527, "Ge72": 2.568}, "bond_angles_degrees": [99.8, 100.4, 105.6], "iao_charge": -0.02, "iao_charge_in_the_clean_stack": -0.03}, {"atom": "Ge76", "bonds_angstrom": {"Ge81": 2.455, "Ge84": 2.493, "Ge66": 2.527}, "bond_angles_degrees": [102.1, 102.5, 106.1], "iao_charge": 0.01, "iao_charge_in_the_clean_stack": -0.01}, {"atom": "Ge60", "bonds_angstrom": {"Ge57": 2.437, "Ge43": 2.455, "Ge42": 2.469, "Ge51": 2.528}, "bond_angles_degrees": [105.0, 107.1, 107.2, 107.4, 108.4, 121.1], "iao_charge": -0.01, "iao_charge_in_the_clean_stack": 0.0}, {"atom": "Ge59", "bonds_angstrom": {"Ge70": 2.494, "Ge49": 2.514, "Ge56": 2.549}, "bond_angles_degrees": [97.7, 98.4, 98.9], "iao_charge": -0.14, "iao_charge_in_the_clean_stack": 0.0}, {"atom": "Ge42", "bonds_angstrom": {"Ge36": 2.446, "Ge50": 2.454, "Ge60": 2.469, "Ge33": 2.469}, "bond_angles_degrees": [108.3, 108.4, 108.6, 109.0, 110.1, 112.3], "iao_charge": 0.0, "iao_charge_in_the_clean_stack": 0.0}, {"atom": "Ge51", "bonds_angstrom": {"Ge68": 2.503, "Ge60": 2.528, "Ge52": 2.562}, "bond_angles_degrees": [98.9, 99.4, 100.9], "iao_charge": -0.1, "iao_charge_in_the_clean_stack": 0.0}, {"atom": "Ge43", "bonds_angstrom": {"Ge60": 2.455, "Ge35": 2.456, "Ge56": 2.467, "Ge40": 2.472}, "bond_angles_degrees": [106.4, 108.1, 108.4, 110.4, 110.9, 112.4], "iao_charge": -0.01, "iao_charge_in_the_clean_stack": 0.0}, {"atom": "Ge57", "bonds_angstrom": {"Ge60": 2.437, "Ge72": 2.438, "Ge65": 2.454, "Ge54": 2.46}, "bond_angles_degrees": [106.2, 108.3, 108.6, 110.2, 110.7, 112.6], "iao_charge": -0.01, "iao_charge_in_the_clean_stack": 0.0}], "distances_across_the_defect_angstrom": {"Ge76–Ge59": 3.32, "Ge75–Ge59": 3.4, "Ge75–Ge76": 3.42, "Ge75–Ge60": 4.42, "Ge60–Ge59": 4.48, "Ge76–Ge60": 5.82}, "new_bonds_angstrom": {"Ge42–Ge60": 2.47, "Ge43–Ge60": 2.46, "Ge51–Ge52": 2.56, "Ge51–Ge68": 2.5, "Ge57–Ge60": 2.44}, "broken_bonds_angstrom": {"Ge42–Ge51": 4.35, "Ge43–Ge51": 4.01, "Ge51–Ge57": 3.94, "Ge52–Ge60": 3.87, "Ge60–Ge68": 3.88}, "largest_move_of_a_host_atom_angstrom": {"within 5 Å": 2.63, "beyond": 0.22}, "hirshfeld_spins": {"Ge75": 0.14, "Ge51": 0.14, "Ge76": 0.08, "Ge59": 0.06}, "hyperfine_couplings_MHz": [{"atom": "Ge51", "isotope": "Ge-73", "isotropic": -157.3, "principal_values": [-167.9, -153.0, -151.1]}, {"atom": "Ge75", "isotope": "Ge-73", "isotropic": -122.7, "principal_values": [-135.5, -116.8, -115.6]}, {"atom": "Ge76", "isotope": "Ge-73", "isotropic": -59.8, "principal_values": [-66.8, -56.5, -55.9]}, {"atom": "Ge59", "isotope": "Ge-73", "isotropic": -46.5, "principal_values": [-51.4, -44.5, -43.6]}], "localised_orbitals": [{"eV": 0.01, "spin": "up", "filling": 1.0, "share_on_the_near_atoms": 0.58, "largest_shares": {"Ge75": 0.1, "Ge51": 0.1, "Ge59": 0.07, "Ge76": 0.05}}, {"eV": 0.43, "spin": "down", "filling": 0.0, "share_on_the_near_atoms": 0.59, "largest_shares": {"Ge51": 0.11, "Ge76": 0.09, "Ge75": 0.08, "Ge59": 0.06}}, {"eV": 0.56, "spin": "up", "filling": 0.0, "share_on_the_near_atoms": 0.51, "largest_shares": {"Ge76": 0.15, "Ge75": 0.09, "Ge69": 0.05, "Ge66": 0.05}}, {"eV": 0.71, "spin": "down", "filling": 0.0, "share_on_the_near_atoms": 0.54, "largest_shares": {"Ge76": 0.14, "Ge75": 0.13, "Ge69": 0.05, "Ge72": 0.05}}], "included_correction_for_periodic_images_eV": 0.04, "near_atoms_angstrom": {"Ge51": [1.12, 1.21, -1.06], "Ge59": [-1.16, -1.22, -1.05], "Ge75": [-1.08, 1.26, 1.28], "Ge76": [1.2, -1.29, 1.28], "Ge52": [2.74, 0.02, -2.64], "Ge88": [-2.65, -0.04, 2.73], "Ge56": [-2.78, -0.08, -2.66], "Ge60": [0.02, 2.77, -2.72], "Ge49": [-0.08, -2.82, -2.66], "Ge84": [2.6, 0.0, 2.88], "Ge68": [2.72, 2.77, 0.06], "Ge72": [-2.74, 2.76, 0.03], "Ge70": [-2.78, -2.8, -0.01], "Ge66": [2.79, -2.82, 0.04], "Ge81": [0.02, -2.86, 2.75], "Ge83": [-0.01, 2.73, 3.02], "Ge44": [1.4, -1.46, -4.09], "Ge43": [-1.46, 1.4, -4.13], "Ge57": [-1.4, 4.23, -1.38], "Ge35": [0.01, -0.01, -5.51], "Ge65": [0.03, 5.59, 0.07], "Ge42": [1.37, 4.22, -4.19], "Ge36": [2.8, 2.8, -5.58], "Ge40": [-2.88, 2.82, -5.56], "Ge50": [2.8, 5.63, -2.79], "Ge54": [-2.84, 5.67, -2.76], "Ge33": [-0.03, 5.67, -5.62]}}, "change of HSE06's formation energy in a cell of twice the area, eV": 0.22, "higher_forms_without_the_electronic_search": {"r²SCAN": [{"eV_higher": 0.78, "net_spin_moment_mu_B": 1, "new_bonds_angstrom": {"Ge76–O170": 2.08}}]}}, {"charge": "−2", "formation_energy_eV": {"HSE06": 3.19, "HISS": 4.31, "r²SCAN": 2.64}, "in_HSE06": {"net_spin_moment_mu_B": 0, "atoms": [{"atom": "Ge75", "bonds_angstrom": {"Ge88": 2.488, "Ge83": 2.526, "Ge72": 2.658}, "bond_angles_degrees": [98.6, 100.9, 100.9], "iao_charge": -0.02, "iao_charge_in_the_clean_stack": -0.03}, {"atom": "Ge76", "bonds_angstrom": {"Ge81": 2.468, "Ge84": 2.486, "Ge66": 2.617}, "bond_angles_degrees": [98.1, 101.8, 102.6], "iao_charge": -0.01, "iao_charge_in_the_clean_stack": -0.01}, {"atom": "Ge60", "bonds_angstrom": {"Ge57": 2.444, "Ge42": 2.456, "Ge43": 2.461, "Ge51": 2.518}, "bond_angles_degrees": [104.5, 105.4, 106.4, 107.2, 108.8, 123.5], "iao_charge": -0.02, "iao_charge_in_the_clean_stack": 0.0}, {"atom": "Ge59", "bonds_angstrom": {"Ge49": 2.51, "Ge56": 2.523, "Ge70": 2.534}, "bond_angles_degrees": [96.4, 96.6, 99.4], "iao_charge": -0.15, "iao_charge_in_the_clean_stack": 0.0}, {"atom": "Ge42", "bonds_angstrom": {"Ge36": 2.451, "Ge60": 2.456, "Ge50": 2.463, "Ge33": 2.463}, "bond_angles_degrees": [107.6, 108.0, 108.5, 109.4, 110.1, 113.0], "iao_charge": -0.01, "iao_charge_in_the_clean_stack": 0.0}, {"atom": "Ge51", "bonds_angstrom": {"Ge60": 2.518, "Ge52": 2.53, "Ge68": 2.547}, "bond_angles_degrees": [97.2, 97.6, 99.4], "iao_charge": -0.14, "iao_charge_in_the_clean_stack": 0.0}, {"atom": "Ge43", "bonds_angstrom": {"Ge35": 2.459, "Ge60": 2.461, "Ge40": 2.463, "Ge56": 2.471}, "bond_angles_degrees": [105.3, 107.3, 109.5, 110.8, 111.5, 112.2], "iao_charge": -0.01, "iao_charge_in_the_clean_stack": 0.0}, {"atom": "Ge57", "bonds_angstrom": {"Ge60": 2.444, "Ge72": 2.454, "Ge65": 2.46, "Ge54": 2.473}, "bond_angles_degrees": [105.6, 108.3, 108.9, 109.4, 112.3, 112.3], "iao_charge": -0.01, "iao_charge_in_the_clean_stack": 0.0}], "distances_across_the_defect_angstrom": {"Ge75–Ge76": 3.06, "Ge76–Ge59": 3.33, "Ge75–Ge59": 3.35, "Ge60–Ge59": 4.39, "Ge75–Ge60": 4.59, "Ge76–Ge60": 5.76}, "new_bonds_angstrom": {"Ge42–Ge60": 2.46, "Ge43–Ge60": 2.46, "Ge51–Ge52": 2.53, "Ge51–Ge68": 2.55, "Ge57–Ge60": 2.44}, "broken_bonds_angstrom": {"Ge42–Ge51": 4.38, "Ge43–Ge51": 3.94, "Ge51–Ge57": 3.95, "Ge52–Ge60": 3.85, "Ge60–Ge68": 3.81}, "largest_move_of_a_host_atom_angstrom": {"within 5 Å": 2.62, "beyond": 0.12}, "localised_orbitals": [{"eV": -0.05, "spin": "both", "filling": 1.0, "share_on_the_near_atoms": 0.54, "largest_shares": {"Ge59": 0.13, "Ge51": 0.1, "Ge70": 0.04, "Ge49": 0.04}}, {"eV": 0.12, "spin": "both", "filling": 1.0, "share_on_the_near_atoms": 0.55, "largest_shares": {"Ge51": 0.11, "Ge59": 0.08, "Ge75": 0.06, "Ge76": 0.04}}, {"eV": 0.94, "spin": "both", "filling": 0.0, "share_on_the_near_atoms": 0.53, "largest_shares": {"Ge76": 0.14, "Ge75": 0.12, "Ge72": 0.06, "Ge66": 0.06}}], "included_correction_for_periodic_images_eV": 0.15, "near_atoms_angstrom": {"Ge51": [1.07, 1.11, -1.15], "Ge59": [-1.13, -1.14, -1.13], "Ge75": [-1.03, 1.07, 1.39], "Ge76": [1.08, -1.14, 1.36], "Ge72": [-2.68, 2.67, 0.04], "Ge68": [2.67, 2.71, 0.02], "Ge66": [2.71, -2.73, 0.07], "Ge52": [2.77, 0.04, -2.69], "Ge70": [-2.74, -2.76, -0.03], "Ge49": [-0.09, -2.81, -2.69], "Ge56": [-2.8, -0.09, -2.7], "Ge60": [0.05, 2.76, -2.75], "Ge88": [-2.71, -0.06, 2.83], "Ge84": [2.62, 0.01, 2.93], "Ge81": [0.01, -2.83, 2.81], "Ge83": [-0.02, 2.7, 3.03], "Ge44": [1.42, -1.46, -4.11], "Ge43": [-1.46, 1.41, -4.14], "Ge57": [-1.38, 4.19, -1.38], "Ge35": [0.01, -0.01, -5.51], "Ge65": [0.03, 5.6, 0.08], "Ge42": [1.37, 4.23, -4.2], "Ge36": [2.81, 2.81, -5.59], "Ge50": [2.8, 5.64, -2.77], "Ge40": [-2.88, 2.83, -5.57], "Ge54": [-2.83, 5.66, -2.74], "Ge33": [-0.03, 5.67, -5.64]}}, "change of HSE06's formation energy in a cell of twice the area, eV": 0.33, "higher_forms_without_the_electronic_search": {"r²SCAN": [{"eV_higher": 0.99, "net_spin_moment_mu_B": 0, "new_bonds_angstrom": {"Ge76–O170": 2.12}}]}}, {"charge": "−3", "formation_energy_eV": {"HSE06": 3.98, "HISS": 5.29, "r²SCAN": 3.23}, "in_HSE06": {"net_spin_moment_mu_B": 1, "atoms": [{"atom": "Ge75", "bonds_angstrom": {"Ge88": 2.502, "Ge83": 2.529, "Ge72": 2.565}, "bond_angles_degrees": [97.9, 99.8, 102.6], "iao_charge": -0.1, "iao_charge_in_the_clean_stack": -0.03}, {"atom": "Ge76", "bonds_angstrom": {"Ge81": 2.476, "Ge84": 2.501, "Ge66": 2.532}, "bond_angles_degrees": [98.5, 99.5, 102.5], "iao_charge": -0.08, "iao_charge_in_the_clean_stack": -0.01}, {"atom": "Ge60", "bonds_angstrom": {"Ge51": 2.534, "Ge52": 2.549, "Ge68": 2.565}, "bond_angles_degrees": [95.8, 96.1, 98.6], "iao_charge": -0.1, "iao_charge_in_the_clean_stack": 0.0}, {"atom": "Ge59", "bonds_angstrom": {"Ge49": 2.518, "Ge56": 2.532, "Ge70": 2.544}, "bond_angles_degrees": [95.7, 95.9, 99.4], "iao_charge": -0.11, "iao_charge_in_the_clean_stack": 0.0}], "distances_across_the_defect_angstrom": {"Ge60–Ge59": 3.06, "Ge75–Ge60": 3.2, "Ge76–Ge59": 3.26, "Ge76–Ge60": 3.27, "Ge75–Ge76": 3.29, "Ge75–Ge59": 3.31}, "largest_move_of_a_host_atom_angstrom": {"within 5 Å": 0.6, "beyond": 0.09}, "hirshfeld_spins": {"Ge76": 0.18, "Ge75": 0.13, "Ge66": 0.06, "Ge72": 0.06}, "hyperfine_couplings_MHz": [{"atom": "Ge76", "isotope": "Ge-73", "isotropic": -139.9, "principal_values": [-157.8, -131.6, -130.5]}, {"atom": "Ge75", "isotope": "Ge-73", "isotropic": -119.1, "principal_values": [-130.4, -114.2, -112.7]}, {"atom": "Ge72", "isotope": "Ge-73", "isotropic": -14.0, "principal_values": [-20.9, -10.8, -10.3]}, {"atom": "Ge66", "isotope": "Ge-73", "isotropic": -13.2, "principal_values": [-20.8, -9.6, -9.0]}], "localised_orbitals": [{"eV": 0.19, "spin": "down", "filling": 1.0, "share_on_the_near_atoms": 0.53, "largest_shares": {"Ge59": 0.13, "Ge60": 0.1, "Ge68": 0.06, "Ge70": 0.05}}, {"eV": 0.35, "spin": "up", "filling": 1.0, "share_on_the_near_atoms": 0.55, "largest_shares": {"Ge60": 0.09, "Ge75": 0.08, "Ge59": 0.06, "Ge76": 0.05}}, {"eV": 0.47, "spin": "down", "filling": 1.0, "share_on_the_near_atoms": 0.57, "largest_shares": {"Ge75": 0.1, "Ge60": 0.08, "Ge76": 0.06, "Ge59": 0.06}}, {"eV": 0.72, "spin": "up", "filling": 1.0, "share_on_the_near_atoms": 0.49, "largest_shares": {"Ge76": 0.12, "Ge75": 0.1, "Ge72": 0.05, "Ge66": 0.05}}, {"eV": 1.17, "spin": "down", "filling": 0.0, "share_on_the_near_atoms": 0.53, "largest_shares": {"Ge76": 0.15, "Ge75": 0.1, "Ge66": 0.06, "Ge72": 0.05}}], "included_correction_for_periodic_images_eV": 0.35, "near_atoms_angstrom": {"Ge60": [1.04, 1.06, -1.1], "Ge59": [-1.1, -1.12, -1.1], "Ge75": [-1.1, 1.19, 1.28], "Ge76": [1.15, -1.21, 1.26], "Ge68": [2.66, 2.7, 0.03], "Ge52": [2.77, 0.03, -2.66], "Ge51": [0.04, 2.75, -2.71], "Ge49": [-0.07, -2.8, -2.66], "Ge56": [-2.79, -0.08, -2.68], "Ge70": [-2.73, -2.75, -0.01], "Ge88": [-2.68, -0.02, 2.79], "Ge72": [-2.75, 2.75, 0.08], "Ge84": [2.62, -0.03, 2.9], "Ge66": [2.76, -2.78, 0.1], "Ge81": [0.06, -2.84, 2.77], "Ge83": [-0.06, 2.71, 3.0], "Ge44": [1.43, -1.46, -4.1]}}, "change of HSE06's formation energy in a cell of twice the area, eV": 0.22}, {"charge": "−4", "formation_energy_eV": {"HSE06": 4.98, "HISS": 6.55, "r²SCAN": 3.99}, "in_HSE06": {"net_spin_moment_mu_B": 0, "atoms": [{"atom": "Ge75", "bonds_angstrom": {"Ge72": 2.513, "Ge88": 2.521, "Ge83": 2.536}, "bond_angles_degrees": [95.9, 99.8, 104.1], "iao_charge": -0.14, "iao_charge_in_the_clean_stack": -0.03}, {"atom": "Ge76", "bonds_angstrom": {"Ge66": 2.489, "Ge81": 2.495, "Ge84": 2.518}, "bond_angles_degrees": [96.0, 96.0, 100.8], "iao_charge": -0.16, "iao_charge_in_the_clean_stack": -0.01}, {"atom": "Ge60", "bonds_angstrom": {"Ge51": 2.567, "Ge68": 2.601, "Ge52": 2.61}, "bond_angles_degrees": [91.9, 93.2, 95.0], "iao_charge": -0.05, "iao_charge_in_the_clean_stack": 0.0}, {"atom": "Ge59", "bonds_angstrom": {"Ge49": 2.513, "Ge56": 2.522, "Ge70": 2.539}, "bond_angles_degrees": [96.1, 96.7, 100.6], "iao_charge": -0.09, "iao_charge_in_the_clean_stack": 0.0}], "distances_across_the_defect_angstrom": {"Ge60–Ge59": 2.96, "Ge75–Ge60": 3.0, "Ge76–Ge60": 3.07, "Ge76–Ge59": 3.23, "Ge75–Ge59": 3.32, "Ge75–Ge76": 3.38}, "largest_move_of_a_host_atom_angstrom": {"within 5 Å": 0.77, "beyond": 0.15}, "localised_orbitals": [{"eV": 0.35, "spin": "both", "filling": 1.0, "share_on_the_near_atoms": 0.5, "largest_shares": {"Ge59": 0.15, "Ge60": 0.07, "Ge68": 0.07, "Ge70": 0.05}}, {"eV": 0.65, "spin": "both", "filling": 1.0, "share_on_the_near_atoms": 0.54, "largest_shares": {"Ge75": 0.09, "Ge60": 0.08, "Ge76": 0.06, "Ge52": 0.05}}, {"eV": 0.95, "spin": "both", "filling": 1.0, "share_on_the_near_atoms": 0.49, "largest_shares": {"Ge76": 0.12, "Ge75": 0.09, "Ge66": 0.05, "Ge72": 0.04}}], "included_correction_for_periodic_images_eV": 0.6, "near_atoms_angstrom": {"Ge60": [0.94, 1.0, -0.98], "Ge59": [-1.12, -1.12, -1.11], "Ge76": [1.17, -1.19, 1.16], "Ge75": [-1.11, 1.29, 1.18], "Ge68": [2.65, 2.68, 0.04], "Ge52": [2.74, 0.02, -2.6], "Ge88": [-2.63, 0.0, 2.73], "Ge51": [0.03, 2.71, -2.66], "Ge49": [-0.05, -2.8, -2.64], "Ge70": [-2.72, -2.75, 0.0], "Ge56": [-2.8, -0.07, -2.67], "Ge84": [2.63, -0.07, 2.88], "Ge81": [0.12, -2.83, 2.73], "Ge66": [2.79, -2.8, 0.16], "Ge72": [-2.8, 2.81, 0.1], "Ge83": [-0.06, 2.72, 2.98], "Ge44": [1.44, -1.46, -4.08]}}, "change of HSE06's formation energy in a cell of twice the area, eV": 0.02}], "HSE06's levels beyond that range, without the electronic search, eV": {"+2/+1": -0.62}, "charges_tried_and_not_held": {"r²SCAN": {"+2": "a hole lay in the stack's own filled states, wholly or in part", "+1": "a hole lay in the stack's own filled states, wholly or in part"}}, "agreement_of_the_functionals": {"formation_energies_of_one_sign": "6 of 6"}, "run_times": ["r²SCAN relaxation in our DFT code, 40 runs (192 to 193 atoms): 119 to 662 s each on 16 vCPUs (AMD EPYC).", "search of the defect's forms with the learned potential PET-MAD, 2 runs (192 atoms): 193 to 228 s each on 16 vCPUs (AMD EPYC).", "r²SCAN single point with a search for lower states in our DFT code, 6 runs (192 to 193 atoms): 149 to 306 s each on 16 vCPUs (AMD EPYC).", "r²SCAN rough single points on the proposed forms in our DFT code, 3 runs (192 atoms): 37 to 130 s each on 16 vCPUs (AMD EPYC).", "r²SCAN relaxation in our DFT code, 3 runs (192 atoms): 12 to 25 s each on one H200.", "r²SCAN relaxation in our DFT code, 2 runs (192 atoms): 18 to 20 s each on one H100.", "relaxations with a learned potential, and not DFT, 10 runs (192 atoms): 3 to 13 s each on one shared H100.", "HSE06 relaxation in our DFT code (193 atoms): 317 s on 32 vCPUs (AMD EPYC).", "HSE06 single point with a search for lower states in our DFT code, 8 runs (192 to 193 atoms): 42 to 197 s each on one H200.", "HSE06 relaxation in our DFT code, 10 runs (192 to 385 atoms): 22 to 180 s each on one H100.", "HSE06 relaxation in our DFT code, 10 runs (192 to 386 atoms): 16 to 160 s each on one H200.", "HSE06 single point with a search for lower states in our DFT code, 8 runs (192 atoms): 43 to 251 s each on one H100.", "HISS single point with a search for lower states in our DFT code, 5 runs (192 to 193 atoms): 60 to 74 s each on one H200.", "HISS single point with a search for lower states in our DFT code, 2 runs (192 atoms): 57 to 72 s each on one H100.", "TASK single point with a search for lower states in our DFT code, 5 runs (192 to 193 atoms): 148 to 293 s each on 16 vCPUs (AMD EPYC).", "TASK single point with a search for lower states in our DFT code, 2 runs (192 atoms): 18 to 21 s each on one H100."]}